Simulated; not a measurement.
{"material": "amorphous Ge₂₄As₂₁Ga₁₆Se₃₉", "family": "infrared chalcogenide glasses", "design": {"base": "Se", "second": "Ga", "second_percent": 16, "third": "As", "third_percent": 21, "fourth": "Ge", "fourth_percent": 24}, "nominal_atomic_percent": {"As": 21.0, "Ga": 16.0, "Ge": 24.0, "Se": 39.0}, "method": "One cell of this glass, which learned potentials quenched from the melt and DFT then relaxed. One cell's values scatter about the glass's. The melts were cooled under a load, which was chosen to bring six trial glasses near their measured densities. So fast a quench leaves more disorder than a real glass has, and the composition may really crystallise or unmix. VASP then calculated the cells in r²SCAN+rVV10 at one k-point, without spin. A cell counts as relaxed if no force is over 0.15 eV/Å. A learned potential proposes how the ions follow a strain or a field, and directions in which it slides are pinned. That can leave one cell's modulus a fifth too high. The moduli are Voigt's averages, an upper bound. Neighbours are counted within 0.4 Å of the sum of their covalent radii but not across four-membered rings, and their means are over the atoms. The mean bond length averages each kind of bond's median. The formation energy is from the elements' crystals and molecules, whose runs had their own cutoff and k-meshes, with no correction. The electrons' responses are plain r²SCAN's. The spectrum is of independent electrons on a finer mesh, with the empty bands raised by HSE06's shift. Tauc's line is fitted where α is 100,000 to 400,000 per cm. The index is at 1550 nm, from that spectrum alone. The index leaves out the defects' absorption, below the Tauc gap or under 0.25 eV in r²SCAN. A nearly gapless cell's index can be a fifth from the others'.", "check_against_measurements": {"summary": "Against measurements on chalcogenide films and glasses, this method's mean error, and its root-mean-square error in a change, were: density 3% low and 4% (32 cases, and 1 with no value); Young's modulus 14% low and 20% (32 cases); index 7% high and 11% (18 cases); dielectric constant κ 4% high and 24% (8 cases, and 2 with no value); Tauc gap 22% low and 29% (27 cases). Over amorphous materials of all sorts, they were 1% high and 2% for 50 bond lengths, and 1% high and 13% for 53 coordination numbers. Between like materials the Tauc gap did no better than predicting no change. There were too few cases to judge dielectric constant κ. No formation energy or thermal conductivity was compared.", "properties": {"density": {"bar": "met", "least_change_taken_as_resolved": "10%"}, "Young's modulus": {"bar": "missed, with an error in a change of 20%, against a bar of 13% and 44% for predicting no change", "least_change_taken_as_resolved": "22%"}, "refractive index": {"bar": "missed, with an error in a change of 11%, against a bar of 3.5% and 22% for predicting no change", "least_change_taken_as_resolved": "13%"}, "mean bond length": {"bar": "missed, with an error in a change of 2.7% among films, against a bar of 2% and 22% for predicting no change", "least_change_taken_as_resolved": "4%"}, "mean coordination number": {"bar": "missed, with an error in a change of 13% (15% among films), against a bar of 10% and 69% for predicting no change", "least_change_taken_as_resolved": "17%"}}, "failed": {"Tauc gap, between like materials": "an error in a change of 29%, against a bar of 9% and 24% for predicting no change"}}, "doubts": ["Its gap in r²SCAN is under 0.25 eV on the spectrum's finer mesh, and defect levels often inflate such a cell's ε∞, which here is 10.8."], "atoms_in_the_cell": {"As": 22, "Ga": 16, "Ge": 25, "Se": 40}, "density_g_per_cm3": 4.748, "youngs_modulus_gpa": 36.207, "mean_coordination": 3.165, "mean_bond_length_angstrom": 2.464, "formation_energy_ev_per_atom": -0.204, "static_dielectric_constant": 15.912, "refractive_index": 3.368, "tauc_gap_ev": 1.073, "bulk_modulus_gpa": 27.7, "shear_modulus_gpa": 14.12, "electronic_dielectric_constant": 10.802, "hse06_gap_between_levels_at_gamma_ev": 0.633, "failures": [], "structure_from_the_learned_potential": {"cubic_cell_side_angstrom": 13.866, "positions_angstrom": {"As": [[2.68, 0.985, 2.62], [0.003, 0.655, 10.905], [7.109, 12.367, 6.167], [12.316, 9.968, 1.729], [5.563, 13.817, 0.182], [1.764, 2.183, 10.12], [1.089, 1.959, 6.414], [0.484, 12.108, 0.054], [1.52, 0.486, 8.346], [9.167, 8.383, 5.431], [5.437, 6.716, 0.133], [3.574, 12.596, 11.194], [10.354, 8.526, 2.23], [12.155, 13.338, 13.743], [8.423, 11.492, 0.75], [7.825, 0.829, 6.21], [8.013, 13.716, 13.62], [10.428, 10.126, 6.632], [8.645, 12.07, 3.097], [11.951, 11.521, 3.657], [12.796, 2.422, 7.592], [11.158, 7.436, 4.305]], "Ga": [[0.148, 5.291, 12.588], [1.162, 6.307, 5.875], [1.427, 7.244, 9.629], [3.027, 7.313, 13.269], [1.737, 9.916, 7.222], [9.465, 11.181, 10.602], [0.197, 3.769, 9.117], [13.555, 0.454, 5.088], [12.461, 9.165, 7.688], [9.973, 1.129, 5.013], [12.631, 2.417, 12.008], [7.549, 5.515, 0.547], [5.765, 2.032, 5.532], [4.652, 10.651, 3.792], [5.496, 1.714, 9.049], [7.212, 4.999, 7.953]], "Ge": [[4.292, 5.96, 2.164], [4.784, 12.708, 7.012], [8.983, 9.933, 8.553], [6.289, 12.497, 3.813], [3.809, 13.805, 9.005], [12.186, 4.235, 6.161], [8.347, 3.821, 11.359], [1.724, 12.603, 2.186], [5.22, 0.589, 2.591], [2.213, 1.783, 0.291], [10.074, 5.386, 3.42], [7.003, 8.024, 9.789], [13.563, 10.655, 10.555], [8.287, 8.767, 13.472], [11.133, 6.737, 0.669], [5.893, 9.02, 1.025], [1.698, 13.773, 12.482], [2.212, 10.49, 10.836], [5.13, 6.296, 4.592], [9.075, 6.606, 7.159], [9.398, 0.383, 10.23], [11.779, 13.608, 2.28], [10.86, 11.288, 0.25], [7.888, 1.394, 8.569], [5.673, 2.292, 13.399]], "Se": [[0.157, 3.262, 0.151], [6.712, 9.381, 11.669], [7.764, 3.156, 0.272], [10.013, 3.637, 5.151], [13.021, 1.569, 3.004], [2.249, 5.85, 11.5], [7.887, 5.998, 2.865], [3.055, 7.437, 5.065], [3.028, 10.636, 2.086], [0.424, 12.055, 4.246], [13.806, 11.304, 8.118], [10.075, 1.914, 11.945], [3.815, 10.664, 6.131], [10.497, 9.746, 12.281], [9.292, 6.443, 12.916], [11.445, 6.057, 7.509], [5.943, 8.6, 3.515], [0.17, 8.581, 5.926], [3.91, 0.504, 5.531], [8.987, 3.495, 8.749], [11.14, 12.752, 9.88], [6.049, 2.738, 3.3], [3.114, 9.637, 12.869], [13.091, 8.211, 9.923], [5.242, 3.612, 7.308], [1.715, 5.437, 8.079], [3.803, 3.616, 0.175], [5.944, 5.982, 9.804], [7.704, 12.803, 11.352], [9.39, 7.636, 9.448], [5.842, 2.987, 11.098], [2.147, 6.703, 1.544], [11.276, 4.541, 1.585], [6.705, 9.472, 7.931], [12.482, 4.591, 10.846], [11.466, 13.586, 6.086], [13.741, 4.866, 4.482], [9.452, 0.53, 2.677], [3.071, 8.933, 9.066], [13.164, 7.317, 13.518]]}}, "structure_relaxed_by_dft": {"cubic_cell_side_angstrom": 13.936, "positions_angstrom": {"As": [[2.9, 0.812, 2.684], [0.037, 0.718, 10.985], [7.234, 12.399, 6.255], [12.326, 10.0, 1.796], [5.683, 13.781, 0.2], [1.792, 2.276, 10.183], [1.138, 1.99, 6.403], [0.532, 12.191, 0.07], [1.534, 0.558, 8.406], [9.141, 8.457, 5.564], [5.356, 6.544, 0.065], [3.568, 12.656, 11.253], [10.291, 8.645, 2.305], [12.281, 13.415, 13.841], [8.553, 11.427, 0.742], [7.901, 0.814, 6.248], [8.129, 13.687, 13.734], [10.465, 10.186, 6.703], [8.793, 12.076, 3.078], [11.982, 11.635, 3.68], [12.899, 2.458, 7.566], [11.126, 7.511, 4.393]], "Ga": [[13.7, 5.502, 12.512], [1.141, 6.37, 5.844], [1.345, 7.35, 9.624], [2.867, 7.348, 13.331], [1.835, 9.935, 7.149], [9.735, 11.282, 10.708], [0.221, 3.845, 9.097], [13.691, 0.451, 5.083], [12.622, 9.371, 7.608], [10.032, 1.169, 4.995], [12.633, 2.561, 11.899], [7.509, 5.499, 0.614], [5.804, 1.991, 5.598], [4.735, 10.579, 3.808], [5.547, 1.697, 9.138], [7.265, 4.999, 8.106]], "Ge": [[4.142, 5.649, 1.987], [4.893, 12.716, 7.1], [9.128, 9.985, 8.712], [6.442, 12.416, 3.863], [3.831, 13.823, 9.077], [12.23, 4.293, 6.176], [8.458, 3.831, 11.554], [1.8, 12.62, 2.219], [5.35, 0.417, 2.643], [1.994, 1.754, 0.555], [10.049, 5.458, 3.476], [7.104, 8.082, 10.012], [13.658, 10.912, 10.468], [8.105, 8.858, 13.934], [11.038, 6.842, 0.706], [5.689, 8.845, 0.951], [1.78, 13.933, 12.639], [2.223, 10.567, 10.874], [5.054, 6.249, 4.452], [9.079, 6.645, 7.272], [9.491, 0.415, 10.264], [11.898, 13.736, 2.293], [11.0, 11.305, 0.168], [7.941, 1.39, 8.626], [5.717, 2.236, 13.565]], "Se": [[13.64, 3.552, 13.852], [6.853, 9.512, 11.818], [7.841, 3.122, 0.335], [10.025, 3.694, 5.235], [13.146, 1.628, 3.035], [1.992, 5.963, 11.536], [7.83, 5.962, 2.968], [3.055, 7.468, 5.022], [3.104, 10.657, 2.094], [0.429, 12.098, 4.253], [0.098, 11.455, 7.974], [10.144, 1.899, 12.045], [4.018, 10.611, 6.197], [10.923, 9.897, 12.202], [9.193, 6.527, 13.08], [11.482, 6.147, 7.478], [5.981, 8.505, 3.531], [0.197, 8.669, 5.849], [3.983, 0.419, 5.634], [9.035, 3.499, 8.856], [11.226, 12.918, 9.692], [6.106, 2.629, 3.331], [3.251, 9.621, 12.828], [13.104, 8.424, 9.855], [5.315, 3.622, 7.388], [1.701, 5.542, 8.065], [3.756, 3.49, 0.138], [6.017, 6.032, 9.937], [7.891, 12.818, 11.398], [9.47, 7.626, 9.545], [5.999, 2.903, 11.236], [2.007, 6.541, 1.468], [11.332, 4.67, 1.674], [6.834, 9.541, 8.124], [12.414, 4.691, 10.597], [11.563, 13.728, 6.084], [13.741, 4.952, 4.471], [9.543, 0.557, 2.669], [3.053, 8.977, 9.076], [12.978, 7.547, 13.505]]}}, "run_times": ["melt and quench on a learned NEP in LAMMPS, and an anneal on PET-MAD-S 1.6, 6 runs (97 to 103 atoms): 756 to 2,469 s each on 4 vCPUs (AMD EPYC, Intel Xeon).", "r²SCAN+rVV10 relaxation in VASP, 6 runs (97 to 103 atoms): 535 to 1,484 s each on 16 vCPUs (AMD EPYC).", "r²SCAN response to a field in VASP, 4 runs (97 to 103 atoms): 2,017 to 3,483 s each on 16 vCPUs (AMD EPYC).", "r²SCAN+rVV10 force constants in VASP, 4 runs (97 to 103 atoms): 374 to 827 s each on 16 vCPUs (AMD EPYC, Intel Xeon).", "r²SCAN+rVV10 elastic constants in VASP, 6 runs (97 to 103 atoms): 568 to 1,193 s each on 16 vCPUs (AMD EPYC, Intel Xeon).", "HSE06 levels in VASP, 4 runs (97 to 103 atoms): 170 to 566 s each on 16 vCPUs (AMD EPYC).", "r²SCAN optical spectrum in VASP, 4 runs (97 to 103 atoms): 380 to 1,104 s each on 16 vCPUs (AMD EPYC)."]}